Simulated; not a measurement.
{"formula": "AmMoN3", "space_group": "C2/c", "property": "Bader charges", "method": {"name": "r²SCAN, with Bader's analysis of the density", "program": "our DFT code", "known_error": "In our tests on over 100 crystals, our DFT code's and VASP's mean charges of an element differed by 0.01 e in the median, and by about 0.3 e at most, in perchlorates, where our DFT code's match a calculation with all the electrons."}, "notes": ["Sites are numbered by element in the order of the structure's list, and are given only where an element's atoms differ by 0.05 e or more.", "A Bader charge is not an oxidation state: in a salt it's usually smaller, and in an alloy it also counts how the atoms share the space.", "Our own script averages the atoms' charges, and gives any maximum of the density on a bond between two like atoms of a non-metal or metalloid to those atoms.", "Electrons between the atoms, as in an electride, count as an atom's unless the density has a maximum there.", "The values leave out spin–orbit coupling.", "The remaining notes are on the crystal's structure and ground state.", "Rough estimates, from structures that learned potentials relaxed, put some other structures of this formula higher, and DFT didn't calculate them.", "Nearly all the compounds of Am from which the hull is built are copies of like elements' compounds, so a missing competing phase is likelier than usual.", "A partly filled 5f shell has several states in r²SCAN, and a calculation can end in one that is up to 0.1 eV per atom above the lowest, with another gap and another ranking of the magnetic orders. In our tests, r²SCAN's volumes for metals with moments on americium ran from 4 to 15% too large. In our tests against measurement, r²SCAN bound trivalent americium too weakly, by about 0.8 eV for each Am atom, and tetravalent by 0.4. So it can make americium divalent where it really isn't.", "The ground state's moments on americium are the spins alone, without the orbital moments that spin–orbit coupling brings. In trivalent americium, the usual kind, the orbital moment cancels the spin, so americium may really have no moment.", "DFT can miss strong correlation in the 5f bands of americium, so the real states at the Fermi level may be quite different.", "r²SCAN can give a metal moments that are too large, or that the real one lacks, and can choose the wrong order."], "caution": "The crystal's structure or ground state is in some doubt; see the notes after the results.", "values": {"mean_charges_e": {"Am": 1.93, "Mo": 2.21, "N": -1.38}, "charges_of_unlike_sites_e": {"Am1": 1.97, "Am2": 1.9, "N1": -1.44, "N2": -1.3, "N3": -1.4}, "mean_basin_volumes_Å3": {"Am": 18.2, "Mo": 11.9, "N": 15.3}}, "structure": {"cell": {"a": 10.618, "b": 9.721, "c": 6.249, "beta": 109.35}, "sites": [["Am", "4e", 0, 0.0897, 0.25], ["Am", "4e", 0, 0.6971, 0.25], ["Mo", "8f", 0.206, 0.4106, 0.2498], ["N", "8f", 0.1104, 0.1058, 0.6471], ["N", "8f", 0.1311, 0.2499, 0.1433], ["N", "8f", 0.1447, 0.4786, 0.4881]], "relaxed_in": "r²SCAN", "starting_structure": "a guess, made by putting other elements into another crystal's structure, with its cell estimated from like compounds, by learned potentials and a fit to DFT's volumes"}, "ground_state": {"method": "r²SCAN", "program": "our DFT code", "energy_above_hull_meV_per_atom": 0, "magnetic_order": "ferromagnetic"}, "notes_on_the_results": {"notes": ["The remaining notes are on the crystal's structure and ground state.", "Spin–orbit coupling takes the ground state's density of states at the Fermi level from 0.39 to 0.61 per eV per atom. So large a change may come from a sharp peak, and is then unreliable."]}, "run_times": {"this_property": ["Our DFT code, r²SCAN single point with Bader charges (20 atoms, 320 k-points, spin-polarised): 1.9 min on 16 vCPUs (Intel Xeon)."]}}